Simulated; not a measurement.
{"material": "Ca on ZnO(0001)", "family": "contacts to zinc oxide and gallium oxide", "design": {"semiconductor": "ZnO", "face": "(0001)", "contact": "Ca"}, "name": "Ca on ZnO(0001)", "semiconductor": "ZnO", "semiconductor_face": "(0001)", "contact": "Ca", "contact_structure": "fcc", "contact_space_group": "Fm-3m", "spin": "none, so any magnetic order is left out", "terminating_element": null, "segregated_element": null, "method": "Periodic cells of alternating semiconductor and contact, each with two interfaces and its own orientation of the contact, which takes the strain. The learned potential PET-MAD chose each cell's endings and arrangement. Our DFT code then relaxed all but the semiconductor's middle in r²SCAN (PAW, 480 eV). A barrier joins r²SCAN's Fermi level to the bulk's HSE06 band edges through the electrostatic potential in that middle, with spin–orbit coupling in the valence edge. It is the named face's, and the interface energy is the mean of that face's and the opposite one's. The interface energy is against the bulk semiconductor and the strained contact, whose strain energy is the learned potential's, at the chemical potentials given, which are in the middle of any range that is left free, and against the pure element for any added atoms. That with no reservoir has each cell at the potentials that favour it least, of those that the two crystals allow. A relaxation has settled once its forces are under 0.12 eV/Å and the next step promises under 0.03 eV, or once they are under 0.35 eV/Å and two steps have gained under 0.03 eV.", "check_against_measurements": {"summary": "This method failed its comparison with measurements on such contacts. Against published electron barriers of 28 contacts on ZnO and β-Ga₂O₃, it was 0.57 eV off (root mean square), and 0.28 eV too low on average. The difference between two contacts was 0.75 eV off, which is worse than the 0.25 eV of predicting none, as it makes barriers vary with the metal far more than measured ones do. Compounds and interface energies are unchecked. That comparison came before the search was made to favour stoichiometric faces, and a rerun of most of its cases was still worse than predicting none. The calculated gaps of ZnO and β-Ga₂O₃ are only 2.50 and 4.19 eV, against a measured 3.35 (as quoted in Allen's thesis, University of Canterbury, 2008) and 4.88 (as quoted by Mock et al., Physical Review B 96, 245205, 2017), so hole barriers are probably too low. So these values are this method's, and aren't known to be a real contact's.", "properties": {}}, "notes": ["on this polar face the barrier is rough, as the potential's slope in the semiconductor's middle is followed in a straight line to the face", "every interface is clean and at 0 K; the search lets the outer 3 to 4 Å of each crystal mix, which for a reactive metal can take up most or all of the contact, as that may be only 11 Å thick", "the search is short and can miss the lowest arrangement, and the barriers have no image lowering or band bending", "the k-mesh is shifted to leave out the zone's centre, so states at a band's very edge aren't sampled; a negative barrier means that the Fermi level lies in the band, and its size is rough", "VASP supplied the band edges' small steps from the k-mesh to the true extrema, and the spin–orbit shift", "in choosing the cells, any more or less O than a stoichiometric face has was priced at whichever end of the semiconductor's range of chemical potentials favours it least", "the search could add or remove outer atoms, so the element that meets the contact needn't be the one that usually ends this face"], "caution": "Some of these results are doubtful; see the notes after them.", "electron_barrier_eV": 0.13, "hole_barrier_eV": 2.37, "hse06_band_gap_eV": 2.5, "interface_energy_J_per_m2": -7.99, "interface_energy_with_no_reservoir_J_per_m2": -6.19, "values_are": "means over the cells", "cells_without_a_result": 0, "barrier_standard_error_eV": 0.27, "barrier_standard_error_is": "from the 0.27 eV by which such a contact's cells usually scatter", "chemical_potentials_against_the_elements_eV": {"Zn": -1.64, "O": -1.64, "Ca": 0.0}, "cells": [{"contact_face": "(111)", "contact_strains_percent": [-5.0, -5.0], "area_angstrom2": 36.3, "formula": "Ca17O37Zn32", "electron_barrier_eV": 0.13, "hole_barrier_eV": 2.37, "interface_energy_J_per_m2": -7.99, "rough_electron_barrier_at_the_opposite_face_eV": -0.28, "depth_of_the_deepest_atom_whose_bonding_differs_from_the_bulks_angstrom": 5.3, "k_mesh": [6, 6, 1], "largest_force_eV_per_angstrom": 0.162, "relaxation_settled": true, "thickest_mixed_layer_angstrom": 6.2, "contact_atoms": 17, "contact_atoms_over_3.6_angstrom_from_the_semiconductors": 0, "structure_from_the_learned_potential": {"lattice_angstrom": [[6.478, 0.0, 0.0], [-3.239, 5.61, 0.0], [-1.652, -2.631, 38.052]], "species": ["O", "O", "O", "O", "O", "Ca", "Ca", "Ca", "Zn", "Zn", "Zn", "Zn", "O", "O", "O", "O", "Zn", "Zn", "Zn", "Zn", "O", "O", "O", "O", "Zn", "Zn", "Zn", "Zn", "O", "O", "O", "O", "Zn", "Zn", "Zn", "Zn", "O", "O", "O", "O", "Zn", "Zn", "Zn", "Zn", "O", "O", "O", "O", "Zn", "Zn", "Zn", "Zn", "O", "O", "O", "O", "Zn", "Zn", "Zn", "Zn", "Zn", "Zn", "Zn", "Zn", "O", "O", "Ca", "Ca", "Ca", "O", "O", "O", "Ca", "Ca", "O", "O", "Ca", "Ca", "Ca", "O", "Ca", "Ca", "Ca", "Ca", "Ca", "Ca"], "cartesian_positions_angstrom": [[5.923, 0.919, -16.421], [2.684, 2.784, -16.422], [1.599, 4.663, -13.54], [-1.643, 2.789, -13.517], [1.591, 0.936, -13.457], [0.509, 2.838, -12.663], [3.782, 0.906, -12.672], [3.733, 4.647, -12.673], [1.621, 4.671, -10.154], [3.238, 2.529, -10.066], [-1.044, 4.351, -10.066], [-0.596, 1.536, -10.057], [-1.548, 4.659, -8.163], [-0.048, 1.819, -8.164], [3.222, 1.939, -8.161], [1.622, 4.674, -8.136], [-3.191, 5.552, -7.519], [3.268, 0.068, -7.519], [1.548, 2.793, -7.521], [4.86, 2.806, -7.444], [0.01, -0.014, -5.557], [4.858, 2.806, -5.509], [0.008, 5.627, -5.558], [1.601, 2.804, -5.559], [1.619, 4.674, -4.904], [3.22, 1.88, -4.892], [-1.602, 4.686, -4.891], [0.0, 1.849, -4.892], [1.619, 4.675, -2.929], [3.239, 1.87, -2.929], [-1.619, 4.675, -2.929], [0.0, 1.87, -2.929], [0.0, 0.0, -2.296], [4.858, 2.805, -2.296], [0.0, 5.61, -2.296], [1.619, 2.805, -2.296], [0.0, 0.0, -0.316], [4.858, 2.805, -0.316], [0.0, 5.61, -0.316], [1.619, 2.805, -0.316], [1.619, 4.675, 0.316], [3.239, 1.87, 0.316], [-1.619, 4.675, 0.316], [0.0, 1.87, 0.316], [1.619, 4.675, 2.296], [3.239, 1.87, 2.296], [-1.619, 4.675, 2.296], [0.0, 1.87, 2.296], [0.0, 0.0, 2.929], [4.858, 2.805, 2.929], [0.0, 5.61, 2.929], [1.619, 2.805, 2.929], [-0.019, 0.031, 4.91], [4.845, 2.827, 4.899], [0.011, 5.597, 4.938], [1.616, 2.765, 4.931], [1.655, 4.63, 5.558], [3.256, 1.922, 5.683], [-1.675, 4.659, 5.557], [-0.037, 1.912, 5.656], [3.133, 0.0, 7.368], [0.743, 0.473, 7.69], [4.94, 1.64, 7.865], [2.1, 4.25, 7.994], [4.73, 2.097, 9.747], [1.87, 3.882, 9.821], [-0.348, 3.785, 9.939], [2.794, 2.15, 10.834], [5.482, 0.315, 10.784], [0.055, 5.377, 11.67], [0.619, 1.704, 11.797], [3.184, 3.796, 12.73], [0.974, 3.64, 12.872], [-1.865, 5.536, 12.863], [1.047, 3.565, 15.11], [1.287, -0.1, 15.114], [0.203, 1.679, 15.955], [3.361, 3.52, 15.065], [3.299, -0.267, 16.046], [4.393, 1.762, 16.197], [1.059, 3.862, 19.459], [1.05, 0.118, 19.458], [4.257, 2.071, 18.4], [6.382, -1.63, 22.382], [3.154, 0.094, 22.336], [0.023, 2.027, 22.317]]}, "structure_relaxed_in_r2scan": {"lattice_angstrom": [[6.478, 0.0, 0.0], [-3.239, 5.61, 0.0], [-1.75, -2.619, 38.281]], "species": ["O", "O", "O", "O", "O", "Ca", "Ca", "Ca", "Zn", "Zn", "Zn", "Zn", "O", "O", "O", "O", "Zn", "Zn", "Zn", "Zn", "O", "O", "O", "O", "Zn", "Zn", "Zn", "Zn", "O", "O", "O", "O", "Zn", "Zn", "Zn", "Zn", "O", "O", "O", "O", "Zn", "Zn", "Zn", "Zn", "O", "O", "O", "O", "Zn", "Zn", "Zn", "Zn", "O", "O", "O", "O", "Zn", "Zn", "Zn", "Zn", "Zn", "Zn", "Zn", "Zn", "O", "O", "Ca", "Ca", "Ca", "O", "O", "O", "Ca", "Ca", "O", "O", "Ca", "Ca", "Ca", "O", "Ca", "Ca", "Ca", "Ca", "Ca", "Ca"], "cartesian_positions_angstrom": [[5.961, 0.959, -16.495], [2.735, 2.798, -16.499], [1.683, 4.689, -13.607], [-1.592, 2.834, -13.594], [1.644, 0.974, -13.528], [0.564, 2.87, -12.763], [3.842, 0.938, -12.794], [3.806, 4.699, -12.75], [1.483, 4.976, -10.13], [3.27, 2.061, -10.041], [-1.032, 4.29, -10.076], [-0.398, 1.683, -10.102], [-1.578, 4.639, -8.173], [-0.058, 1.824, -8.135], [3.187, 1.907, -8.089], [1.593, 4.69, -8.144], [-3.212, 5.551, -7.544], [3.224, 0.029, -7.485], [1.532, 2.819, -7.533], [4.835, 2.796, -7.454], [-0.001, -0.017, -5.566], [4.845, 2.799, -5.508], [-0.01, 5.616, -5.528], [1.588, 2.808, -5.555], [1.613, 4.674, -4.903], [3.204, 1.88, -4.897], [-1.626, 4.676, -4.891], [-0.01, 1.848, -4.9], [1.619, 4.675, -2.929], [3.239, 1.87, -2.929], [-1.619, 4.675, -2.929], [0.0, 1.87, -2.929], [0.0, 0.0, -2.296], [4.858, 2.805, -2.296], [0.0, 5.61, -2.296], [1.619, 2.805, -2.296], [0.0, 0.0, -0.316], [4.858, 2.805, -0.316], [0.0, 5.61, -0.316], [1.619, 2.805, -0.316], [1.619, 4.675, 0.316], [3.239, 1.87, 0.316], [-1.619, 4.675, 0.316], [0.0, 1.87, 0.316], [1.619, 4.675, 2.296], [3.239, 1.87, 2.296], [-1.619, 4.675, 2.296], [0.0, 1.87, 2.296], [0.0, 0.0, 2.929], [4.858, 2.805, 2.929], [0.0, 5.61, 2.929], [1.619, 2.805, 2.929], [-0.004, 0.046, 4.913], [4.888, 2.862, 4.888], [0.048, 5.62, 4.888], [1.658, 2.758, 4.931], [1.66, 4.635, 5.567], [3.319, 1.932, 5.68], [-1.634, 4.706, 5.502], [-0.004, 1.937, 5.706], [3.118, -0.0, 7.3], [0.765, 0.394, 7.78], [4.98, 1.581, 7.837], [2.022, 4.363, 7.998], [4.655, 2.061, 9.699], [1.762, 3.87, 9.786], [-0.436, 3.766, 9.896], [2.723, 2.148, 10.794], [5.424, 0.289, 10.776], [-0.016, 5.36, 11.642], [0.551, 1.694, 11.783], [3.12, 3.796, 12.634], [0.902, 3.626, 12.836], [-1.914, 5.53, 12.829], [1.037, 3.495, 15.068], [1.278, -0.169, 15.07], [0.197, 1.609, 15.933], [3.343, 3.445, 14.951], [3.288, -0.344, 16.031], [4.378, 1.7, 16.1], [1.004, 3.877, 19.611], [1.002, 0.144, 19.604], [4.199, 2.088, 18.265], [6.32, -1.582, 22.533], [3.105, 0.152, 22.482], [-0.002, 2.063, 22.469]]}}], "notes_on_the_results": {"notes": ["in cell 1 one or more of the contact's atoms have at least four O neighbours, as in their oxide, which the mixed layer's thickness can miss; the barrier is that of this reacted interface", "in cell 1 the two interfaces together hold much more O than the semiconductor's formula gives, as the search could add and remove atoms; a real contact with less O to draw on could have another barrier", "in cell 1 none of the contact's atoms is clear of the semiconductor's, so the Fermi level is the reacted layer's, which needn't be a metal", "at electron barriers under 0.37 eV the Fermi level is inside r²SCAN's own conduction band, whose electrons may hold the barrier up", "in its cell the two crystals have mixed, so the interface isn't abrupt: the barrier there is that of the mixed layer found, and not of the contact's own crystal and face, and the interface energy includes the heat of that reaction, as far as this thin cell and short search let it go", "the search could add or remove atoms at the chemical potentials given, as if from a reservoir, and the interface energy includes what that gained; had the two crystals been their only source, with pure elements left over, the same cells would give −6.19 J/m², or less if those elements reacted in turn"]}, "run_times": ["structure search with the learned potential PET-MAD, 2 runs (86 to 113 atoms): 449 to 625 s each on 16 vCPUs (AMD EPYC).", "r²SCAN relaxation in our DFT code (86 atoms): 102 s on 16 vCPUs (AMD EPYC).", "r²SCAN single point in our DFT code (86 atoms): 291 s on 16 vCPUs (AMD EPYC)."]}